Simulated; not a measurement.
{"formula": "BaPt5Sn3", "space_group": "Cmcm", "property": "plasma frequency and Fermi velocity", "method": {"name": "r²SCAN", "program": "The DFT code and BoltzTraP2 26.3.1", "known_error": "In our tests on 28 metals, its plasma frequencies missed the measured ones by 13% in the median and were mostly too high, most of all in the magnets Fe and FeSn, at 1.7 and 2.6 times the measured."}, "notes": ["BoltzTraP2 interpolated the bands from 648 irreducible k-points. The sums over the Fermi surface are at 300 K, without spin–orbit coupling. The plasma frequency is Drude's, unscreened. All electrons are taken to have one mean free path λ, which isn't calculated. Correlations that make electrons heavier are left out."], "structure": {"cell": {"a": 4.208, "b": 13.735, "c": 13.549}, "sites": [["Ba", "4c", 0, 0.1709, 0.25], ["Pt", "4a", 0, 0, 0], ["Pt", "8f", 0, 0.1903, 0.5787], ["Pt", "8f", 0, 0.4685, 0.1459], ["Sn", "4c", 0, 0.9028, 0.25], ["Sn", "8f", 0, 0.3726, 0.5322]], "relaxed_in": "r²SCAN", "starting_structure": "a calculated one from the Alexandria database"}, "values": {"plasma_frequency_eV": 3.08, "rms_fermi_velocity_1e5_m_per_s": 4.61, "resistivity_times_mean_free_path_1e-16_ohm_m2": 25.6, "lowest_plasma_frequency_eV": 2.48, "highest_plasma_frequency_eV": 3.61, "resistivity_times_mean_free_path_along_best_axis_1e-16_ohm_m2": 19.8, "resistivity_times_mean_free_path_along_worst_axis_1e-16_ohm_m2": 37.0}, "ground_state": {"method": "r²SCAN", "program": "dft", "energy_above_hull_meV_per_atom": 44, "magnetic_order": "none"}, "notes_on_the_results": {"notes": ["The plasma frequency is 3.61 eV along a, 3.04 along c and 2.48 along b, with a root mean square of 3.08. On their own k-mesh, these sums have 0.37 states per eV and atom at the Fermi level.", "The resistivity times λ is 19.8 × 10⁻¹⁶ Ω m² along a, 25.3 along c and 37.0 along b, with a harmonic mean of 25.6."]}, "run_times": {"this_property": ["r²SCAN single point with band energies, 7 runs (18 atoms, 180 k-points): from 38 s (bands at 114 k-points) to 3.2 min (bands at 648 k-points) on 16 vCPUs (Intel Xeon), summing to 13 min.", "BoltzTraP2, band interpolation and Boltzmann transport, 4 runs (18 atoms, 8 bands): from 3 s (50 irreducible k-points) to 8 s (648 irreducible k-points) on 4 vCPUs (AMD EPYC), summing to 21 s.", "Together these used 3.5 vCPU-hours."]}}